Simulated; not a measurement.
{"formula": "SrNiSi", "space_group": "P2_1/c", "property": "relaxed structure and formation energy", "method": {"name": "r²SCAN", "program": "dft", "known_error": "On alloys and other crystals with few anions or none in our tests, it missed measured formation enthalpies by 0.05 eV per atom and volumes by 1.5% on average. Its competing phases and elements may have used any of our builds. Put on one zero, their energies agreed within 0.13 meV per atom in nine of ten, but about one magnetic run in fifty ended in another state."}, "notes": ["A learned potential took the relaxation's first steps, and DFT finished it. No distortion of lower symmetry was looked for, except any that an order of spins or orbitals brings, so the crystal may be unstable against one.", "The hull is built from a list of measured and predicted phases of these elements, in the same method. Most of those were relaxed by a learned potential and then loosely by DFT, which in a few left the potential's cell as it was.", "In our tests the cohesive energies of 22 transition metals missed by 0.4 eV per atom on average, and a compound carries its elements' errors in proportion.", "The states at the Fermi level are averaged over about 0.1 eV.", "The formation energy is relative to fcc Sr (ferromagnetic in r²SCAN, unlike the real metal; the moments lower that metal by about 8 meV per Sr atom), ferromagnetic fcc Ni and diamond Si."], "structure": {"cell": {"a": 6.28, "b": 6.361, "c": 7.441, "beta": 120.48}, "sites": [["Sr", "4e", 0.1873, 0.1336, 0.3843], ["Ni", "4e", 0.3933, 0.6007, 0.3297], ["Si", "4e", 0.3231, 0.6543, 0.5941]], "relaxed_in": "r²SCAN", "before_relaxation": {"source": "a calculated one from the Alexandria database", "space_group": "P2_1/c", "cell": {"a": 6.28, "b": 6.328, "c": 7.473, "beta": 119.72}, "sites": [["Sr", "4e", 0.189, 0.1368, 0.3846], ["Ni", "4e", 0.3927, 0.5994, 0.3264], ["Si", "4e", 0.3097, 0.6515, 0.5869]]}}, "values": {"formation_energy_eV_per_atom": -0.55, "energy_above_hull_meV_per_atom": 0, "cohesive_energy_eV_per_atom": 4.25, "band_gap_eV": 0.0, "states_at_fermi_level_per_eV_per_atom": 0.38, "unenhanced_sommerfeld_coefficient_mJ_per_K2_per_mol_of_atoms": 0.89, "density_g_per_cm3": 4.52, "volume_Å3_per_atom": 21.35, "magnetic_order": "none", "dimensions_of_bonding": 3, "is_polar": false, "nearest_neighbours_Å": {"Ni–Si": 2.22, "Sr–Ni": 2.94}, "neighbours": {"Sr": "6 Ni at 2.94 to 3.72 Å, 7 Si at 3.26 to 3.58 Å and 6 Sr at 3.80 to 4.00 Å", "Ni": "3 Si (1 at 2.22, 1 at 2.25 and 1 at 2.26 Å), 1 Ni at 2.53 Å and 4 Sr at 2.94 to 3.35 Å", "Si": "3 Ni (1 at 2.22, 1 at 2.25 and 1 at 2.26 Å) and 7 Sr at 3.26 to 3.58 Å"}, "shortest_distances_of_other_pairs_Å": {"Si–Si": 3.73}, "lowest_mixture_of_other_formulas": [{"formula": "SrNi5Si3", "space_group": "Cmcm", "share_of_atoms": 0.6, "formation_energy_eV_per_atom": -0.587, "structure_is_from": "Alexandria"}, {"formula": "Sr2Si", "space_group": "Pnma", "share_of_atoms": 0.4, "formation_energy_eV_per_atom": -0.463, "structure_is_from": "the Materials Project"}], "energy_above_that_mixture_meV_per_atom": -12}, "notes_on_the_results": {"notes": ["Another structure of this formula, one built by analogy with a form of SrPdSi, in space group P2_13, lies 2 meV per atom below the crystal, which counts as a tie, and its volume is about 3% smaller.", "No lower state came from starting with parallel or opposed spins."]}, "run_times": {"relaxation_and_ground_state": ["The learned potential PET-OMat, first guess at the structure, which DFT may not use (12 atoms): 11 s on 4 vCPUs (AMD EPYC).", "r²SCAN single point, 3 runs (12 atoms): from 12 s (120 k-points, light settings) to 15 s (36 k-points, spin-polarised) on 4 vCPUs (AMD EPYC), summing to 41 s.", "r²SCAN single point, 9 runs: from 8 s (12 atoms, 120 k-points, spin-polarised, light settings) to 15 s (24 atoms, 72 k-points, spin-polarised, light settings) on 16 vCPUs (AMD EPYC), summing to 98 s.", "r²SCAN relaxation (12 atoms, 150 k-points, 6 steps): 18 s on 16 vCPUs (AMD EPYC).", "r²SCAN single point with band energies (12 atoms, 180 k-points, bands at 272 k-points): 14 s on 16 vCPUs (AMD EPYC).", "Together these used 38 vCPU-minutes."]}}